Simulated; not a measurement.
{"step": "CH3CHO* → CH3CO* + H*", "face": "CoSi₂(111)", "about": "Part of a network of reactions for the thermal atomic layer deposition of CoSi2 on itself. The slab was cut from the crystal at rev-vdW-DF2's lattice (a = 5.349 Å), and is 10.7 Å thick, with its lowest 50% of atoms held and Si outermost. In rev-vdW-DF2 it had the lowest surface energy of 18 endings of 9 low-index faces that aren't polar, each in its smallest cell, at chemical potentials midway between those of the film's equilibria with its two neighbouring solids. In rev-vdW-DF2's tests of this slab with Cl, CO and an adatom, a finer k-mesh than the energies' moved an energy of adsorption by up to 0.02 eV (1.6%), a wider cell (where the site was the same) by 0.01 eV (1.2%), and more held layers by 0.09 eV (7.5%), where the percentages are of those energies' mean size.", "method": "Plane-wave PAW DFT in our DFT code. rev-vdW-DF2 made the structures and vibrations, from starts that learned potentials proposed, and r²SCAN+rVV10, optB88-vdW and RPBE are single points on those structures. optB88-vdW is close kin to rev-vdW-DF2, so their agreement shows little, and RPBE has no dispersion, so it binds large fragments too weakly. A star marks what is adsorbed. Each fragment is alone in its cell on a clean face, where a film that grows is crowded and rough. Energies are electronic, with no zero-point energy unless they say so. The slab is Co36Si72, with its lowest 54 atoms held, in a cell of 1.12 nm² by 27.5 Å, with a dipole correction. Its k-mesh is 2×2 shifted for structures and 3×3 shifted for energies, which are extrapolated from a Gaussian smearing of 0.2 eV. Each energy had a search for lower electronic states. rev-vdW-DF2's also tested for a magnet, and the other methods have spin only where it found one. Wavenumbers are with the slab held still, so by the reduced mass the stretch of a bond to one of its atoms is too low, by up to about half where that atom is much the lighter. Reactants and products are each at their lowest found, and apart, from runs that aren't among those timed here. Free molecules and solids were relaxed in rev-vdW-DF2 too, in cells and meshes of their own, and each method has one cutoff for them and the slab. Atoms count as bonded within 1.22 times the sum of their covalent radii plus 0.1 Å, and hollows of different stacking aren't told apart.", "search": "The learned potential PET-MAD began 18 scans and 40 guesses with the bonds half made, and refined the lowest, which it also tried at 24 other places. Another learned potential climbed from 32 copies of the lowest tops. DFT tried 3 of the lowest paths, and a lower one may exist. Moves between sites and conformers are taken to be faster than the step. One calculator jumped between all these structures, which is the likely cause of any warning on its trajectory's energy.", "known_errors": ["Against 15 barriers of small molecules on Ru, Rh, Ir and NiAl, derived from measurements (three are those of functionals that match molecular beams, one of them RPBE), the mean absolute error was 0.41 eV (46% of the mean size) in rev-vdW-DF2, 0.50 (55%) in r²SCAN+rVV10, 0.35 (39%) in optB88-vdW and 0.16 (18%) in RPBE. On average rev-vdW-DF2 put the 7 from the gas 0.56 eV (77%) too low, the 5 splittings on the surface 0.29 eV (31%) too low and the 3 recombinations 0.28 eV (22%) too high. In rev-vdW-DF2, 29 differences between them of over 0.2 eV (0.87 on average) were 58% off, and 86% had the right sign. So rev-vdW-DF2 missed our pass mark (0.2 eV and 25%, with differences under 50% off and 85% right in sign). RPBE met it. Trends between faces are barely tested. No measured case had a halogen, a precursor or a large ligand, or was on Mo or a silicide.", "A random 162 steps were searched again on PET-MAD alone, about three times as hard and from another seed. In rev-vdW-DF2 its top was over 0.1 eV lower (about 14% of a typical barrier) in 24, and that much higher in 11. Only 10 of the lower ones were converged saddles that lead to the products, and those were at most 0.5 eV lower.", "As a test of the program alone, VASP made r²SCAN+rVV10 single points on the same structures for 1099 steps of smaller fragments without spin. Its barriers differed from our DFT code's by a mean 0.004 eV (0.6% of their mean size), and by at most 0.03."], "outcome": "The top is a saddle that was converged on DFT's forces, with a negative curvature along its mode. DFT relaxations from its two sides gave the structures before and after it. Those could stop at 0.05 eV/Å, so either may be a shelf and no true minimum.", "top_above_the_reactants_eV": {"rev-vdW-DF2": 0.66, "r²SCAN+rVV10": 0.62, "optB88-vdW": 0.76, "RPBE": 0.66, "range": "0.14 eV, 21% of their mean size (0.14 eV without RPBE)"}, "top_above_the_free_molecule_eV": {"rev-vdW-DF2": -0.4, "r²SCAN+rVV10": -0.67, "optB88-vdW": -0.33, "RPBE": 0.48, "range": "1.15 eV, 245% of their mean size (0.34 eV without RPBE)", "signs": "differ, but only by RPBE's"}, "reaction_energy_eV": {"rev-vdW-DF2": -0.21, "r²SCAN+rVV10": -0.36, "optB88-vdW": -0.09, "RPBE": -0.28, "range": "0.27 eV, 115% of their mean size (0.27 eV without RPBE)", "signs": "agree"}, "rates": {"about": "By transition-state theory, at kT/h over the highest in free energy of the top and the two sides, with no tunnelling, diffusion or count of equivalent paths. Where two fragments meet, a constant is per site, and is to be multiplied by both coverages. The adsorbate's atoms vibrate harmonically on a rigid slab, with imaginary modes and those under 50 cm⁻¹ raised to that, which understates the entropy of what is loosely bound.", "°C": [200, 300, 400], "forward": {"rev-vdW-DF2_zero_point_change_to_the_top_eV": -0.14, "rev-vdW-DF2_prefactor_over_the_top_at_300_°C_per_s": "6.7e+12", "log10_rate_constant_per_s": {"rev-vdW-DF2": [7.3, 8.3, 9.0], "r²SCAN+rVV10": [7.7, 8.6, 9.3], "optB88-vdW": [6.2, 7.4, 8.3], "RPBE": [7.2, 8.3, 9.0], "range": [1.5, 1.2, 1.0], "range_without_RPBE": [1.5, 1.2, 1.0]}}, "backward": {"rev-vdW-DF2_zero_point_change_to_the_top_eV": -0.01, "rev-vdW-DF2_prefactor_over_the_top_at_300_°C_per_s": "4.0e+12", "log10_rate_constant_per_s": {"rev-vdW-DF2": [3.5, 5.1, 6.2], "r²SCAN+rVV10": [2.3, 4.1, 5.4], "optB88-vdW": [3.6, 5.2, 6.3], "RPBE": [2.7, 4.5, 5.7], "range": [1.3, 1.1, 0.9], "range_without_RPBE": [1.3, 1.1, 0.9]}}, "from_the_gas": {"about": "Of an ideal gas that is trapped at every collision, and then either leaves or takes this step, on 15 sites a nm².", "collisions_per_site_and_s_at_10_Pa": [12000.0, 11000.0, 10000.0], "log10_chance_per_collision": {"rev-vdW-DF2": [-0.6, -1.2, -1.7], "r²SCAN+rVV10": [0.0, 0.0, -0.2], "optB88-vdW": [-1.2, -1.8, -2.2], "RPBE": [-9.8, -8.9, -8.3], "range": [9.8, 8.9, 8.1], "range_without_RPBE": [1.2, 1.8, 2.0]}}}, "in_rev-vdW-DF2": {"apart": {"CH3CHO*": "C to 1 Si; O to 1 Co and 1 Si", "CH3CO*": "C to 1 Co and 1 Si; O to 1 Si", "H*": "H to 1 Co and 1 Si"}, "along_the_path": {"before": {"eV_against_the_top_on_the_structures_mesh": -0.49, "parting_C5–H6_Å": 1.11, "bonded": "C to 1 Co and 1 Si; O to 1 Si"}, "top": {"eV_against_the_top_on_the_structures_mesh": 0.0, "parting_C5–H6_Å": 1.54, "bonded": "C to 1 Co and 1 Si; H to 1 Si; O to 1 Si"}, "after": {"eV_against_the_top_on_the_structures_mesh": -0.58, "parting_C5–H6_Å": 2.79, "bonded": "C to 1 Co and 1 Si; H to 1 Si; O to 1 Si"}}, "at_the_top": {"bonds_to_the_slab_Å": {"C5–Co(s)": [1.96], "C5–Si(s)": [2.42], "H6–Si(s)": [1.62], "O7–Si(s)": [1.76]}, "own_bonds_Å": {"C1–H2": 1.1, "C1–H3": 1.1, "C1–H4": 1.1, "C1–C5": 1.51, "C5–O7": 1.36}, "bader_charge_e": -1.21, "bader_charges_e": {"C1": 0.03, "H2": 0.02, "H3": 0.03, "H4": 0.02, "C5": 0.35, "H6": -0.39, "O7": -1.27}, "work_function_eV": {"clean": 5.15, "with_it": 4.83}, "d_band_centre_of_the_bonded_atoms_when_clean_eV": -1.26, "largest_move_of_a_slab_atom_Å": 0.13, "wavenumbers_cm-1": "821i 137 146 196 268 284 396 502 641 834 910 994 1074 1129 1342 1403 1423 1647 2920 2982 3020", "structure_Å": "C1 0.00 0.00 2.49; H2 -0.87 0.65 2.31; H3 0.51 0.30 3.42; H4 -0.35 -1.04 2.62; C5 0.96 0.04 1.33; H6 1.21 1.54 1.51; O7 2.15 -0.57 1.63; Co(s) 0.64 -0.15 -0.60; Si(s) 0.77 2.07 0.04; Si(s) 2.64 -1.20 0.06"}}, "notes": ["No barrier was sought between the gas and its adsorbed state."], "run_times": ["a search for a fragment's poses with the learned potential PET-MAD (115 atoms): 777 s on 16 vCPUs (AMD EPYC).", "a search for a step's saddles with the learned potential PET-MAD (115 atoms): 1,577 s on 16 vCPUs (AMD EPYC).", "rev-vdW-DF2 search for a saddle and its ends in our DFT code, with the learned potential PET-MAD choosing the steps, 2 runs (115 atoms): 675 to 785 s each on 16 vCPUs (AMD EPYC).", "rev-vdW-DF2 relaxation of a slab in our DFT code (108 atoms): 32 s on 16 vCPUs (AMD EPYC).", "rev-vdW-DF2 single point on a slab in our DFT code, with a search for lower electronic states, 3 runs (108 to 115 atoms): 19 to 479 s each on 16 vCPUs (AMD EPYC).", "r²SCAN+rVV10 single point on a slab in our DFT code, with a search for lower electronic states, 2 runs (108 to 115 atoms): 115 to 266 s each on 16 vCPUs (AMD EPYC).", "optB88-vdW single point on a slab in our DFT code, with a search for lower electronic states, 2 runs (108 to 115 atoms): 45 to 84 s each on 16 vCPUs (AMD EPYC).", "RPBE single point on a slab in our DFT code, with a search for lower electronic states, 2 runs (108 to 115 atoms): 34 to 75 s each on 16 vCPUs (AMD EPYC).", "searches for saddles and their ends with a learned potential, and not DFT (115 atoms): 28 s on one shared H100.", "rev-vdW-DF2 force constants of an adsorbate by finite differences in our DFT code, 2 runs (115 atoms): 419 to 672 s each on 16 vCPUs (AMD EPYC)."]}